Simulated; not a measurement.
{"formula": "LaHPo", "space_group": "P-6m2", "property": "point defect", "of": {"defect": "Zr on La's site"}, "method": {"name": "HSE06 supercell at one k-point, with the atoms held where r²SCAN left them after a search in PBEsol, and corrected for its size", "program": "VASP 6.6.1, with our DFT code for the band gap and the permittivities, and pydefect 0.10.1 for the correction", "known_error": "Twenty donors' levels were 0.13 eV from measured ones on average, but the eight deeper than 0.1 eV were 0.3 off and the worst 1.2."}, "notes": ["Charges from +1 to −1 were calculated, in a supercell of 48 atoms whose images lie 11.4 Å apart. There, at one mean-value k-point, away from Γ, VASP relaxed ten defect structures with PBEsol, and then, with r²SCAN, the best at each charge that the defect held. A relaxation stops, often at its first step in the second functional, once it is predicted to gain under 4 meV more in the first or 8 meV in the second, and that gain is counted. One that runs out of steps may have up to 50 meV left. The size correction (after Kumagai and Oba) uses a static permittivity of 14.4 to 16.9 by axis.", "Where Zr has a partly filled d or f shell, its levels are less sure, since its structures and spins come from semilocal functionals, and a hybrid too can misplace such a shell. Much of the conduction-band bottom lies on La, whose 4f levels r²SCAN misplaces, so the defect's levels are less sure than usual.", "Only the nearest neighbours are listed, so longer bonds may be left out.", "The remaining notes are on the crystal's structure and ground state.", "Nearly all the compounds of Po from which the hull is built are copies of like elements' compounds, so a missing competing phase is likelier than usual.", "Without spin–orbit coupling, the gap in r²SCAN of a compound of Pb, Bi or Po can be far wider than the real one, as it is in PbTe and Bi₂Te₃.", "With spin–orbit coupling a gap in r²SCAN is usually too narrow, so it needn't be nearer the real one than the gap without."], "values": {"host_band_gap_eV": 2.23, "stable_charges": [1, 0], "transition_levels": [{"charges": "+1/0", "above_valence_band_eV": 2.21, "below_conduction_band_eV": 0.03}]}, "structure": {"cell": {"a": 4.294, "c": 4.568}, "sites": [["La", "1a", 0, 0, 0], ["H", "1c", "1/3", "2/3", 0], ["Po", "1f", "2/3", "1/3", 0.5]], "relaxed_in": "r²SCAN", "starting_structure": "a guess, made by putting other elements into another crystal's structure, with its cell estimated from like compounds, by learned potentials and a fit to DFT's volumes"}, "ground_state": {"method": "r²SCAN", "program": "our DFT code", "energy_above_hull_meV_per_atom": 0, "magnetic_order": "none"}, "notes_on_the_results": {"notes": ["VASP then ran HSE06 on three of the defect's structures and on the perfect cell, with the atoms held. Those are the states that were stable in r²SCAN or might become so, with any other spin that lay lowest in PBEsol but that neither of the two could hold, and the hybrid hasn't tested any other charge. The valence-band top is the perfect cell's highest level, moved by r²SCAN's step from its k-point to the true top, and the gap of 2.2 eV is HSE06's by our DFT code. These values leave out spin–orbit coupling, which narrows the ground state's gap by 0.59 eV.", "As the Fermi level rises through the gap, the defect's charge goes from +1 to 0. (+1/0) lies 2.21 eV above the valence-band top and 0.03 eV below the conduction-band bottom. No negative state was found to be stable in the gap (though the crossing (0/−1) lies only 0.41 eV inside the conduction band).", "Counting from the valence-band top, the study from r²SCAN's energies, in the same gap, has (+1/0) at 2.22 eV.", "At a charge of +1, it has 3 H at 2.06 Å and 6 Po at 3.26 Å, where La had 3 H at 2.48 Å and 6 Po at 3.37 Å. At a charge of 0, with one unpaired electron and 87% of the atoms' spin on one Zr, it has 2 H at 2.05 Å and 6 Po at 3.12 to 3.35 Å, where La had 3 H at 2.48 Å and 6 Po at 3.37 Å (of which 1 H is now 3.11 Å away), and lies 0.3 Å off the site."]}, "run_times": {"this_property": ["Our DFT code, r²SCAN single point (3 atoms, 135 k-points): 2 s on 4 vCPUs (Intel Xeon).", "Our DFT code, HSE06 single point with band energies (3 atoms, 135 k-points, bands at 4 k-points): 14 s on 16 vCPUs (AMD EPYC).", "Our DFT code, r²SCAN single point with band energies (3 atoms, 7×7×7 k-mesh, bands at 4 k-points): 3 s on 4 vCPUs (AMD EPYC).", "Our DFT code, r²SCAN DFPT Γ-point phonons, permittivity and Born charges with their ground state (3 atoms, 294 k-points, 384-point k-mesh for the field's response in a reduced basis, 1,440-point k-mesh for the sum of the electric susceptibility): 73 s on 4 vCPUs (AMD EPYC).", "pydefect, finite-size charge corrections, 12 runs: 2 to 3 s each on 4 vCPUs, summing to 26 s.", "Its runs, timed or not, include those on the perfect crystal, and the semilocal search for the defect's structures."]}}